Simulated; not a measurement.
{"formula": "AgCu2PS4", "space_group": "I-42m", "property": "point defect", "of": {"defect": "Zn on Cu's site"}, "method": {"name": "r²SCAN supercell at one k-point, searched from several starting structures in PBEsol, corrected for its size, and set against HSE06's band edges", "program": "VASP 6.6.1, with our DFT code for the band edges and the permittivity, and pydefect 0.10.1 for the correction"}, "notes": ["Charges from +1 to −1 were calculated, in a supercell of 48 atoms whose images lie 10.0 Å apart. There, at one mean-value k-point, away from Γ, VASP relaxed eleven defect structures with PBEsol, and then, with r²SCAN, the best at each charge that the defect held. A relaxation stops, often at its first step in the second functional, once it is predicted to gain under 4 meV more in the first or 8 meV in the second, and that gain is counted. One that runs out of steps may have up to 50 meV left. The size correction (after Kumagai and Oba) uses a static permittivity of 9.8 to 10.0 by axis.", "The remaining notes are on the crystal's structure and ground state.", "r²SCAN puts Cu's and Ag's filled d levels too high, so such a compound's gap is typically 0.6 to 1.1 eV too narrow, and can close."], "caution": "Some of these results are doubtful; see the notes after them.", "structure": {"cell": {"a": 5.503, "c": 9.73}, "sites": [["Ag", "2a", 0, 0, 0], ["Cu", "4d", 0, 0.5, 0.25], ["P", "2b", 0, 0, 0.5], ["S", "8i", 0.2139, 0.2139, 0.3722]], "relaxed_in": "r²SCAN", "starting_structure": "a calculated one from the Alexandria database"}, "values": {"host_band_gap_eV": 2.53, "stable_charges": [1, -1], "further_charges_may_be_stable": true, "transition_levels": [{"charges": "+1/-1", "above_valence_band_eV": 1.95, "below_conduction_band_eV": 0.58}], "formation_energy_with_fermi_level_at_valence_band_top_eV": {"+1": -0.23, "-1": 3.67}, "formation_energy_with_fermi_level_in_mid_gap_eV": 1.04, "growth_for_these_energies": {"favours_the_defect": "most", "chemical_potentials_from_elements_at_0_K_eV": {"Zn": -1.52, "Cu": -0.37}, "in_equilibrium_with": ["solid Ag₃PS₄ from the Materials Project", "solid Cu₃PS₄ from the Materials Project", "solid ZnS from the Materials Project", "solid Ag₂PS₃ from the Materials Project"]}}, "ground_state": {"method": "r²SCAN", "program": "our DFT code", "energy_above_hull_meV_per_atom": 0, "magnetic_order": "none"}, "notes_on_the_results": {"notes": ["Aligned by the mean electrostatic potential, HSE06's valence-band top lies 0.70 eV below r²SCAN's, and its conduction-band bottom 0.19 eV above r²SCAN's, whose gap is 1.64 eV with the supercell's settings. Unless it is said below, a deep level stays put while those edges move, so its depth changes by that edge's shift.", "The level (+1/−1) takes more than one electron at once, but there the charge 0 lies 0.04 eV higher with its electron self-trapped (and its self-interaction taken out), so near that a negative U isn't shown.", "At a charge of +1, it has 4 S at 2.36 Å, where Cu had 4 S at 2.30 Å. At a charge of −1, it has 4 S at 2.21 to 2.42 Å, where Cu had 4 S at 2.30 Å, and lies 0.3 Å off the site, and one S atom has moved 0.8 Å off its site.", "The following capture's numbers are only for information, and aren't settled, since one of its two states is never stable. At a charge of 0 the defect can capture a hole from the valence-band top, which frees 1.99 eV. The atoms then move, by 4.3 amu^½ Å in mass-weighted distance, and give 0.61 eV to phonons, so the emission peaks at 1.38 eV. By the forces that set off that motion, the phonons' mean energy is 25 meV, and so the Huang–Rhys factor is 24. That makes the band 0.29 eV wide at half its height in the cold, and 0.43 eV at 300 K. The two states' parabolas cross 0.79 eV up, which is the classical barrier to capture without light. Any error in HSE06's gap passes into these energies. This capture is at the level (+1/0), 1.99 eV above the valence-band top and 0.55 eV below the conduction-band bottom. That isn't among the levels above, since the state at a charge of 0 misses being stable by 0.04 eV where it comes nearest. In that state the electron traps itself. 22% of its orbital is on one S, with 20% on one P and 20% in all on three more S nearby. The first S's bond to P, of 2.10 Å, lengthens by 0.37 Å, its bond to Cu, of 2.30 Å, shortens by 0.07 Å, its bond to Zn, of 2.36 Å, shortens by 0.12 Å, and its bond to Ag, of 2.58 Å, shortens by 0.12 Å. The S moves 0.29 Å relative to those neighbours.", "With the Fermi level at the valence-band top, the formation energy is 1.76 eV at a charge of 0. By these runs that charge is never stable.", "With the Fermi level less than 0.23 eV above the valence-band top its energy is below zero, so it would form until it had pushed the Fermi level back.", "Only the nearest neighbours are listed, so longer bonds may be left out. HSE06 often makes so wide a gap too narrow, by a few tenths of an eV or, in the widest, by over 2 eV, so levels may lie further from one edge or both than is given, and one just inside the true gap may be missed. The edges' error also passes into the formation energies of charged states, and of those with a shallow or localised carrier.", "Another form of this crystal is 2 meV per atom lower, so this one may be unstable to a distortion that this supercell can't hold."], "on_the_method": {"known_error": "Twenty donors' levels were 0.15 eV from measured ones on average, but the seven deeper than 0.1 eV were 0.4 off and the worst 1.4; formation energies were 0.5 eV off for Schottky and Frenkel pairs, nearly all in halides, and a like calculation of neutral oxygen vacancies was 0.8 eV off."}}, "run_times": {"this_property": ["Our DFT code, r²SCAN single point (8 atoms, 75 k-points): 4 s on 4 vCPUs (AMD EPYC).", "Our DFT code, HSE06 single point with band energies (8 atoms, 75 k-points, bands at 3 k-points): 39 s on 16 vCPUs (AMD EPYC).", "Our DFT code, r²SCAN single point with band energies (8 atoms, 147 k-points, bands at 4 k-points): 10 s on 4 vCPUs (AMD EPYC).", "Our DFT code, r²SCAN DFPT Γ-point phonons, permittivity and Born charges with their ground state (8 atoms, 5×5×5 k-mesh, further k-points of its own for the field's response): 34 s on 16 vCPUs (AMD EPYC).", "pydefect, finite-size charge corrections, 13 runs: 1 to 3 s each on 4 vCPUs (AMD EPYC), summing to 28 s.", "Its runs, timed or not, include those on the perfect crystal, and any on an element, but not those behind its hull of competing phases."]}}